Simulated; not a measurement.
{"formula": "Ca2VPt4Ge3", "space_group": "P-4m2", "property": "magnetic ground state among collinear orders", "method": {"name": "r²SCAN", "program": "dft", "known_error": "On metals of V to Ni other than oxides and halides in our tests, it told rightly whether a magnet has a net moment or is an antiferromagnet in 82 of 96, made strong magnets' net moments 14% too large on average, and gave moments to 13 of 22 that have no magnetic order. Its competing phases and elements may have used any of our builds. Put on one zero, their energies agreed within 0.13 meV per atom in nine of ten, but about one magnetic run in fifty ended in another state."}, "notes": ["The moments are spins alone, and a site's is that within a sphere whose radius is about 0.4 of its atom's shortest bond.", "The values with spin–orbit coupling rest on a further run, with no atom moved and the spins started along c. All the others leave it out.", "Plain r²SCAN's moments in the antiferromagnetic metals that we tested were about right where the measured ones are large, but 1 to 2 μB too high where those are about 2 μB or less. Plain r²SCAN also gives moments, small or large, to many metals that have no magnetic order."], "caution": "Some of these results are doubtful; see the notes after them.", "values": {"magnetic_order": "antiferromagnetic", "kind_of_order_is_decided_in_this_method": true, "net_moment_μB_per_formula_unit": 0.0, "site_moments_μB": {"V": [1.68, -1.68]}, "with_spin_orbit": {"sizes_of_spin_moments_μB": {"V": 1.63}}, "without_it_on_the_same_k_points": {"sizes_of_spin_moments_μB": {"V": 1.68}}, "list_of_orders": [{"order": "the ground state's order (spins opposed in 3/4 of the V–V pairs at 4.12 Å and none at 10.82 Å)", "energy_meV_per_magnetic_atom": -57}, {"order": "spins opposed in half of the V–V pairs at 4.12 Å and half at 10.82 Å", "energy_meV_per_magnetic_atom": -42}, {"order": "spins opposed in half of the V–V pairs at 4.12 Å and none at 10.82 Å", "energy_meV_per_magnetic_atom": -41}, {"order": "spins opposed in half of the V–V pairs at 4.12 Å and all at 10.82 Å", "energy_meV_per_magnetic_atom": -38}, {"order": "spins opposed in all of the V–V pairs at 4.12 Å and all at 10.82 Å", "energy_meV_per_magnetic_atom": -22}, {"order": "parallel spins (1.3 μB on V)", "energy_meV_per_magnetic_atom": 0}]}, "structure": {"cell": {"a": 4.119, "c": 10.834}, "sites": [["Ca", "2g", 0, 0.5, 0.254], ["V", "1a", 0, 0, 0], ["Pt", "1c", 0.5, 0.5, 0.5], ["Pt", "1d", 0, 0, 0.5], ["Pt", "2g", 0, 0.5, 0.8627], ["Ge", "1b", 0.5, 0.5, 0], ["Ge", "2g", 0, 0.5, 0.6383]], "relaxed_in": "r²SCAN", "starting_structure": "a calculated one from the Alexandria database"}, "ground_state": {"method": "r²SCAN", "program": "dft", "energy_above_hull_meV_per_atom": 45}, "notes_on_the_results": {"notes": ["By their coarse meshes of k-points, the list's energies can be several meV off.", "Spins are opposed in 3/4 of the V–V pairs at 4.12 Å and in half at 5.83 Å. The spins form (210) layers 1.8 Å apart, two up and two down.", "This is the lowest state found from nine collinear starts. The list's distances and energies, per V, are from rougher runs with fewer k-points, on the structure relaxed from parallel spins. With the two compared states relaxed and with the full k-points, this state lies 62 meV per V below parallel spins. The list leaves out further states, from −5.0 up.", "By our own fit to the orders' energies, the couplings compete. So a non-collinear order, which this search leaves out, is likely to be lower.", "In its magnetic order, a distortion strains the crystal by up to 0.3%, which is averaged out in the structure that is given."]}}